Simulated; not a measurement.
{"formula": "Mg3V5O4(BO3)4", "space_group": "P1", "property": "refractive index and optical absorption", "method": {"name": "r²SCAN+U by independent particles, moved to HSE06's gap, without excitons, local fields, phonons or spin–orbit coupling", "program": "dft", "known_error": "We have no test on magnets, and in our tests on 54 other crystals with direct gaps over 1.2 eV, it missed the refractive index measured below the gap by 3% on average."}, "notes": ["HSE06 can hold up moments and open a false gap in a compound that is really a metal, as many with one d electron or a mixed valence are.", "The onsets share the error of HSE06's gap. In our tests on seven magnetic oxides of Ti or V, HSE06's gap was 0.9 to 2.2 eV wider than the measured one.", "The remaining notes are on the crystal's structure and ground state.", "In our tests on oxides, the gap in r²SCAN with a U missed measured ones by 0.5 eV on average, and was about as often too wide as too narrow.", "r²SCAN+U can choose the wrong magnetic order, or give one to a crystal that really has none.", "With a U, an order of the d orbitals can distort a crystal far more than it really does."], "caution": "Some of these results are doubtful; see the notes after them.", "values": {"refractive_index_at_long_wavelengths": 2.12, "electronic_permittivity": 4.48, "refractive_index_at_589_nm": 1.79, "refractive_index_at_589_nm_by_polarisation": {"at 42° from b": 1.35, "at 30° from c": 1.96, "at 40° from a": 1.98}, "birefringence_at_long_wavelengths": 0.471, "birefringence_at_589_nm": 0.629, "abbe_number": null, "onset_of_direct_absorption_at_1_per_μm_eV": 1.38, "onset_above_band_gap_eV": 0.01, "onset_of_direct_absorption_at_10_per_μm_eV": 1.38, "direct_absorption_at_589_nm_per_μm": 0.45, "efficiency_of_an_ideal_solar_cell_0.5_μm_thick_by_direct_absorption_percent": 22.7}, "structure": {"cell": {"a": 3.096, "b": 9.244, "c": 9.44, "alpha": 90.31, "beta": 90.17, "gamma": 90.38}, "sites": [["Mg", "1a", 0, 0, 0], ["Mg", "1a", 0.032, 0.4952, 0.8783], ["Mg", "1a", 0.4986, 0.2062, 0.3787], ["V", "1a", 0.0015, 0.9788, 0.627], ["V", "1a", 0.0129, 0.482, 0.2521], ["V", "1a", 0.5083, 0.7218, 0.1261], ["V", "1a", 0.5242, 0.219, 0.7502], ["V", "1a", 0.5441, 0.7171, 0.4994], ["B", "1a", 0.0099, 0.9413, 0.3126], ["B", "1a", 0.0295, 0.4375, 0.5611], ["B", "1a", 0.5073, 0.2669, 0.0598], ["B", "1a", 0.5168, 0.7637, 0.8217], ["O", "1a", 0.0004, 0.863, 0.1856], ["O", "1a", 0.0342, 0.5918, 0.0768], ["O", "1a", 0.0357, 0.3631, 0.6892], ["O", "1a", 0.0403, 0.8623, 0.4386], ["O", "1a", 0.0484, 0.5836, 0.5596], ["O", "1a", 0.4876, 0.112, 0.5737], ["O", "1a", 0.4967, 0.3436, 0.1896], ["O", "1a", 0.4966, 0.8446, 0.9466], ["O", "1a", 0.5005, 0.1226, 0.0584], ["O", "1a", 0.5114, 0.8383, 0.6928], ["O", "1a", 0.5291, 0.3453, 0.9342], ["O", "1a", 0.5371, 0.6199, 0.8247], ["O", "1a", 0.5412, 0.6129, 0.3065], ["O", "1a", 0.9934, 0.0847, 0.3169], ["O", "1a", 0.9959, 0.093, 0.8049], ["O", "1a", 0.9997, 0.3604, 0.4343]], "relaxed_in": "r²SCAN+U (U = 1 eV on V)", "starting_structure": "a guess, made by putting other elements into another crystal's structure, and relaxing or resizing it with learned potentials"}, "ground_state": {"method": "r²SCAN+U", "program": "dft", "energy_above_hull_meV_per_atom": 7, "magnetic_order": "antiferromagnetic"}, "notes_on_the_results": {"notes": ["Every transition is moved up by 0.76 eV, which makes the least direct gap 1.38 eV, as in HSE06. That is also its band gap, to within 0.02 eV.", "The transition across r²SCAN+U's least direct gap is weak: its Kane energy 2|p|²/m is 0.05 eV, as a mean over polarisations. No transition at that point up to 3.0 eV higher has a mean Kane energy of 1 eV. But absorption is strong just above that gap, so the transition across the least direct gap doesn't describe the edge.", "The polarisations' onsets lie close together: their spread, from where one reaches 1 per μm to where all do, is 0.03 eV.", "Up to 8 eV, the mean ε₂, smoothed, has peaks of 4.8 at 1.5 eV, 0.95 at 2.6 eV and 0.60 at 4.0 eV.", "Light of 589 nm lies above the direct gap, so the index there is the real part of a complex one, which we haven't tested and which can change fast with the wavelength. The mean index rises by 0.6329 from 656 to 486 nm, for an Abbe number of 1.3, which doesn't count, since the crystal absorbs at or near those wavelengths.", "Sunlight (AM1.5G) offers 33.9 mA/cm² above the band gap of 1.37 eV, of which a film 500 nm thick on a mirror, with no reflection at its front, absorbs 23.1. With only the radiative loss of a perfect absorber with that gap, a film's efficiency would be 22.7%. That is as uncertain as the absorption near the edge.", "The shift exceeds the gap that it corrects, so the strength of the absorption near the edge is uncertain. Where that absorption is strong, the index is uncertain too, even at long wavelengths. In a magnet one shift for all transitions is crude, and those within an ion's own shell, which colour many such crystals, are missing.", "The remaining notes are on the crystal's structure and ground state.", "The crystal's relaxation began in space group Pm with 28 atoms in the primitive cell, and didn't keep that symmetry.", "Against the structure on which the magnetic orders were first compared, the lowest one's relaxation shifts atoms by up to 0.11 Å."]}, "run_times": {"this_property": ["HSE06 single point with band energies (56 atoms, 18 k-points, bands at 9 k-points, spin-polarised): 5.6 min on 32 vCPUs (AMD EPYC).", "r²SCAN+U single point with independent-particle optics, 2 runs (56 atoms, 80 k-points, spin-polarised): 9.7 min (1 k-point for the optics, 117 empty bands) and 2.3 h (183 empty bands) on 16 vCPUs (AMD EPYC).", "Together these used 43 vCPU-hours."]}}